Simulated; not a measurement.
{"material": "amorphous SiO₂/largely crystalline HfO₂ with an oxide layer of 75% V and 25% La", "family": "dipole layers between amorphous silica and largely crystalline hafnia", "design": {"dopant": "La", "codopant": "V", "share": 75}, "added_cations_1e14_per_cm2": {"La": 1.81, "V": 5.44}, "method": "Learned potentials made this structure. NEP89 quenched the two films, and PET-MAD relaxed them, and then, with every mass set to 25 u, melted the middle of the stack at 5000 K, held it at 3200 K for 4.5 ps, cooled it to 1400 K in 9 ps and then to 100 K, and relaxed it. r²SCAN at 500 eV (PAW, Γ point, dipole correction) then relaxed it for up to 12 steps, towards 0.12 eV/Å. Atoms tagged 0 stayed where the potentials put them, and those tagged 2 moved as one body. The undoped stacks' and crystalline oxides' values were calculated beforehand in the DFT code, with the same PAW files. A threshold shift is the vacuum step of a blank, which is the same stack with a layer of HfO₂, less this stack's.", "check_against_measurements": "This method missed its check: for six elements, differences between mean shifts were 0.32 V off, where 0.25 was allowed and predicting no change gives 0.44. That supports a large change's direction, and not its size. The other quantities are unchecked. No measured shift was compared for V.", "limits": "There is no silicon channel, gate metal or fixed charge, and the layer was put at the interface by hand. The potentials have no explicit long-range electrostatics. PET-MAD's energies favour large dipoles more than r²SCAN's do, so it probably exaggerates differences between layers. The slab's free faces can set its gap. The melt's height is fixed by an assumed volume for each oxide, which the added thickness mostly repeats.", "note": "This is one small glass. Its step scatters from glass to glass by 0.6 to 1.2 V, depending on the layer, so only the mean of many is a prediction. A state's shares are as the DFT code divides it among the atoms, and another division would give other shares.", "zero_of_the_shifts": "The blank only adds HfO₂ to HfO₂, which should shift nothing, yet its vacuum step lies 0.26 ± 0.05 V from that of the stack with no layer, for an unknown cause. So the zero of these shifts is unsure by about that much, and those from the blank were mostly more negative than the measured ones.", "threshold_shift_of_all_cells_V": {"mean": -0.343, "standard_error": 0.073, "cells": 127, "mean_from_the_stack_with_no_layer": -0.077}, "r2SCAN": {"vacuum_step_hafnia_less_silica_eV": -0.07, "slab_gap_eV": 1.753, "highest_filled_state_shares": {"Si": 0.0, "O": 0.95, "Hf": 0.05, "V": 0.0, "La": 0.0}, "lowest_empty_state_shares": {"Si": 0.01, "O": 0.28, "Hf": 0.0, "V": 0.71, "La": 0.0}, "threshold_shift_V": -0.892, "largest_force_left_eV_per_angstrom": 0.095, "dopants": {"La": {"effective_coordination_number": 4.83, "oxygen_bond_angstrom": 2.39, "share_of_its_oxygens_on_Si": 0.17, "share_of_its_oxygens_on_Hf": 0.58}, "V": {"effective_coordination_number": 4.04, "oxygen_bond_angstrom": 1.735, "share_of_its_oxygens_on_Si": 0.21, "share_of_its_oxygens_on_Hf": 0.58}}, "Si_O_Si_bridges": 45, "oxygens_on_one_Si": 6, "O_O_bonds": 0}, "structure_from_the_learned_potentials": {"cell_angstrom": [10.5, 10.5, 30.0], "elements": "Si O Si O O Si Si O Si O O O O Si O Si O O O O Si O Si O O Si Si Si O O O O Si O O Si O O O Si O O O Si O Si O O O O O O O Si Si O O O O O O O Si Si Si O Si O O Si O O Hf Hf Hf Hf Hf O O O Hf Hf O Hf Hf O O O O O O Hf O O O O O O Hf Hf O Hf O O O O O O Hf O O O Hf O Hf O Hf Hf O O O O O Hf O Hf O O O O O Hf Hf O Hf Hf O O O O O O O O O O O O V O La O V O O O O V O O V O O O O V O O V La", "tags": "11110010100100000000010111100001010100101010001010110011000111111111001122212222211122112112121211111212111212122212112122121212122112212111212211111111111111111111111111", "positions_angstrom": [[7.335, 4.828, 9.154], [7.768, 1.312, 13.093], [3.383, 3.327, 12.833], [8.994, 9.644, 12.414], [0.617, 8.298, 5.831], [5.634, 7.336, 8.512], [5.861, 4.406, 11.608], [6.863, 6.361, 8.961], [9.804, 8.467, 11.712], [8.092, 10.269, 7.907], [0.619, 5.64, 5.967], [4.989, 8.063, 9.825], [3.835, 1.949, 5.341], [0.667, 4.243, 6.797], [4.625, 6.351, 7.686], [8.202, 0.136, 6.313], [4.425, 3.103, 7.582], [7.179, 9.641, 5.501], [0.771, 4.534, 8.395], [8.822, 2.155, 8.541], [4.677, 1.736, 8.421], [6.396, 3.945, 10.154], [8.435, 2.931, 7.175], [2.534, 8.79, 9.457], [7.098, 4.947, 12.533], [3.365, 5.882, 11.287], [3.018, 1.017, 10.881], [1.352, 7.004, 6.427], [7.817, 1.752, 6.19], [5.42, 7.312, 5.339], [9.778, 3.491, 6.475], [0.116, 9.048, 10.454], [3.579, 0.453, 5.984], [8.786, 6.334, 14.488], [2.006, 3.444, 6.364], [3.672, 8.625, 10.586], [9.753, 10.49, 5.832], [1.272, 7.04, 8.06], [3.172, 7.472, 11.671], [5.799, 8.831, 5.906], [3.74, 10.092, 11.301], [2.869, 7.014, 5.878], [2.743, 1.993, 12.147], [7.788, 0.97, 8.956], [6.238, 1.427, 8.745], [0.658, 9.84, 6.329], [8.748, 4.889, 9.964], [2.009, 0.063, 5.774], [0.459, 6.206, 10.385], [0.725, 9.852, 7.938], [7.944, 0.546, 10.496], [7.002, 9.941, 14.898], [3.978, 0.544, 7.562], [3.627, 3.347, 6.186], [10.241, 6.338, 13.668], [1.621, 0.642, 10.132], [5.976, 8.555, 7.499], [4.214, 4.76, 5.588], [7.401, 4.099, 7.698], [2.098, 4.328, 16.954], [8.793, 7.271, 11.225], [3.947, 1.847, 9.856], [9.528, 5.822, 11.005], [1.371, 5.842, 9.133], [7.753, 0.107, 12.035], [4.962, 5.709, 11.329], [1.208, 9.715, 9.462], [9.933, 5.25, 12.48], [4.566, 9.791, 5.423], [4.319, 6.324, 6.083], [2.74, 4.748, 12.271], [2.84, 5.626, 9.77], [6.843, 4.41, 23.129], [9.43, 2.656, 24.227], [4.18, 9.659, 24.22], [2.662, 8.224, 18.96], [9.432, 9.656, 24.225], [8.283, 0.91, 24.653], [5.434, 6.157, 22.644], [2.712, 6.158, 22.84], [1.596, 4.409, 23.131], [4.921, 6.208, 20.493], [9.33, 4.417, 20.912], [5.185, 2.674, 20.527], [9.429, 6.155, 24.227], [5.474, 4.412, 24.604], [9.31, 0.827, 20.667], [4.077, 8.089, 20.507], [0.223, 7.911, 24.593], [1.308, 7.856, 20.859], [3.871, 10.124, 19.011], [1.596, 7.91, 23.124], [0.17, 7.756, 12.923], [8.282, 4.409, 24.655], [3.288, 6.186, 19.124], [0.223, 4.405, 24.601], [9.255, 8.1, 20.524], [9.422, 10.069, 18.486], [10.423, 2.626, 20.546], [7.85, 4.425, 19.483], [1.384, 0.912, 21.072], [6.845, 7.904, 23.125], [8.38, 2.695, 15.292], [2.709, 2.661, 22.844], [6.558, 1.001, 20.811], [0.727, 5.226, 18.862], [0.244, 9.204, 15.883], [0.185, 2.651, 22.645], [2.475, 4.239, 19.182], [7.964, 6.155, 22.833], [6.529, 7.943, 21.006], [5.43, 2.667, 22.644], [6.846, 0.909, 23.126], [2.709, 9.66, 22.832], [7.687, 7.78, 19.287], [5.472, 0.911, 24.592], [7.864, 0.97, 19.014], [0.03, 9.712, 20.489], [8.283, 7.902, 24.653], [6.527, 4.316, 21.028], [7.959, 2.661, 22.839], [3.033, 7.913, 24.651], [6.209, 7.303, 13.955], [4.18, 2.661, 24.23], [1.53, 10.026, 19.126], [1.594, 0.909, 23.126], [3.94, 0.945, 21.032], [3.033, 0.908, 24.651], [1.4, 4.386, 21.017], [0.182, 9.66, 22.64], [5.474, 7.91, 24.596], [5.306, 9.723, 20.505], [6.638, 3.209, 16.776], [3.032, 4.412, 24.661], [4.181, 6.16, 24.229], [10.484, 6.147, 20.507], [5.432, 9.655, 22.637], [3.125, 8.25, 17.073], [8.939, 6.121, 19.118], [4.037, 4.339, 20.6], [0.189, 6.154, 22.647], [7.976, 4.511, 17.377], [0.223, 0.904, 24.599], [7.956, 9.656, 22.843], [6.379, 6.172, 19.126], [4.401, 9.342, 14.24], [3.167, 3.282, 14.423], [7.371, 1.27, 17.032], [10.029, 8.844, 17.339], [6.546, 4.89, 15.174], [10.055, 5.515, 16.964], [8.638, 7.848, 17.199], [7.439, 1.399, 14.882], [4.967, 3.322, 12.389], [1.366, 2.394, 19.159], [6.759, 9.612, 19.036], [3.713, 2.338, 19.029], [2.758, 0.944, 19.682], [8.98, 2.717, 19.077], [0.618, 7.75, 18.124], [5.976, 9.09, 13.886], [6.425, 2.844, 18.861], [0.778, 6.109, 14.845], [6.38, 9.728, 12.276], [3.625, 5.896, 15.26], [3.395, 4.37, 15.857], [4.715, 3.883, 16.829], [5.956, 2.088, 15.002], [7.148, 5.856, 14.045], [2.441, 8.006, 15.111]]}, "structure_after_r2SCAN": {"cell_angstrom": [10.5, 10.5, 30.0], "elements": "Si O Si O O Si Si O Si O O O O Si O Si O O O O Si O Si O O Si Si Si O O O O Si O O Si O O O Si O O O Si O Si O O O O O O O Si Si O O O O O O O Si Si Si O Si O O Si O O Hf Hf Hf Hf Hf O O O Hf Hf O Hf Hf O O O O O O Hf O O O O O O Hf Hf O Hf O O O O O O Hf O O O Hf O Hf O Hf Hf O O O O O Hf O Hf O O O O O Hf Hf O Hf Hf O O O O O O O O O O O O V O La O V O O O O V O O V O O O O V O O V La", "tags": "11110010100100000000010111100001010100101010001010110011000111111111001122212222211122112112121211111212111212122212112122121212122112212111212211111111111111111111111111", "positions_angstrom": [[7.336, 4.827, 9.155], [7.75, 1.353, 13.052], [3.383, 3.326, 12.816], [8.982, 9.651, 12.407], [0.617, 8.298, 5.831], [5.634, 7.336, 8.512], [5.859, 4.406, 11.592], [6.863, 6.361, 8.961], [9.782, 8.475, 11.691], [8.092, 10.269, 7.907], [0.619, 5.64, 5.967], [4.984, 8.066, 9.815], [3.835, 1.949, 5.341], [0.667, 4.243, 6.797], [4.625, 6.351, 7.686], [8.202, 0.136, 6.313], [4.425, 3.103, 7.582], [7.179, 9.641, 5.501], [0.771, 4.534, 8.395], [8.822, 2.155, 8.541], [4.677, 1.736, 8.421], [6.397, 3.936, 10.141], [8.435, 2.931, 7.175], [2.524, 8.787, 9.456], [7.101, 4.963, 12.496], [3.365, 5.876, 11.266], [3.016, 1.016, 10.875], [1.352, 7.004, 6.427], [7.817, 1.752, 6.19], [5.42, 7.312, 5.339], [9.778, 3.491, 6.475], [0.087, 9.055, 10.427], [3.579, 0.453, 5.984], [8.785, 6.379, 14.432], [2.006, 3.444, 6.364], [3.665, 8.622, 10.578], [9.753, 10.49, 5.832], [1.272, 7.04, 8.06], [3.165, 7.464, 11.652], [5.799, 8.831, 5.906], [3.741, 10.092, 11.28], [2.869, 7.014, 5.878], [2.744, 1.985, 12.142], [7.788, 0.97, 8.956], [6.238, 1.427, 8.745], [0.658, 9.84, 6.329], [8.754, 4.891, 9.949], [2.009, 0.063, 5.774], [0.458, 6.215, 10.375], [0.725, 9.852, 7.938], [7.959, 0.546, 10.484], [6.972, 9.997, 14.851], [3.978, 0.544, 7.562], [3.627, 3.347, 6.186], [10.248, 6.356, 13.634], [1.617, 0.641, 10.13], [5.976, 8.555, 7.499], [4.214, 4.76, 5.588], [7.401, 4.099, 7.698], [2.1, 4.415, 16.884], [8.782, 7.268, 11.208], [3.942, 1.849, 9.849], [9.528, 5.825, 10.994], [1.369, 5.842, 9.131], [7.752, 0.128, 12.029], [4.96, 5.707, 11.3], [1.2, 9.714, 9.464], [9.946, 5.25, 12.461], [4.566, 9.791, 5.423], [4.319, 6.324, 6.083], [2.733, 4.73, 12.226], [2.843, 5.63, 9.746], [6.848, 4.508, 23.038], [9.436, 2.755, 24.137], [4.186, 9.757, 24.129], [2.692, 8.324, 18.898], [9.438, 9.755, 24.134], [8.289, 1.008, 24.562], [5.439, 6.256, 22.554], [2.718, 6.257, 22.749], [1.602, 4.508, 23.04], [4.946, 6.299, 20.409], [9.337, 4.52, 20.826], [5.192, 2.771, 20.444], [9.435, 6.254, 24.136], [5.48, 4.511, 24.513], [9.323, 0.912, 20.564], [4.096, 8.179, 20.434], [0.229, 8.01, 24.503], [1.319, 7.952, 20.759], [3.893, 10.22, 18.945], [1.602, 8.008, 23.033], [0.171, 7.765, 12.879], [8.288, 4.508, 24.564], [3.317, 6.28, 19.048], [0.229, 4.503, 24.51], [9.265, 8.211, 20.406], [9.455, 10.19, 18.353], [10.434, 2.739, 20.458], [7.861, 4.523, 19.403], [1.4, 1.012, 20.974], [6.851, 8.003, 23.034], [8.375, 2.787, 15.187], [2.715, 2.76, 22.753], [6.567, 1.1, 20.718], [0.757, 5.343, 18.791], [0.243, 9.263, 15.76], [0.191, 2.75, 22.554], [2.504, 4.338, 19.117], [7.97, 6.254, 22.743], [6.544, 8.034, 20.904], [5.436, 2.766, 22.553], [6.852, 1.008, 23.035], [2.715, 9.758, 22.741], [7.69, 7.87, 19.178], [5.478, 1.009, 24.502], [7.89, 1.058, 18.944], [0.043, 9.802, 20.403], [8.289, 8.001, 24.562], [6.528, 4.418, 20.933], [7.964, 2.76, 22.748], [3.039, 8.012, 24.56], [6.224, 7.356, 13.862], [4.186, 2.759, 24.139], [1.544, 10.129, 19.038], [1.6, 1.008, 23.035], [3.942, 1.044, 20.959], [3.038, 1.006, 24.56], [1.406, 4.475, 20.925], [0.188, 9.759, 22.549], [5.479, 8.008, 24.506], [5.324, 9.816, 20.415], [6.639, 3.295, 16.721], [3.038, 4.511, 24.57], [4.187, 6.258, 24.139], [10.487, 6.254, 20.426], [5.438, 9.754, 22.546], [3.183, 8.311, 17.013], [8.947, 6.217, 19.038], [4.046, 4.434, 20.526], [0.194, 6.253, 22.556], [7.989, 4.591, 17.283], [0.229, 1.003, 24.508], [7.962, 9.755, 22.752], [6.39, 6.265, 19.025], [4.374, 9.391, 14.167], [3.168, 3.306, 14.404], [7.395, 1.358, 16.939], [10.036, 8.941, 17.233], [6.52, 4.977, 15.127], [10.08, 5.595, 16.913], [8.641, 7.951, 17.114], [7.421, 1.483, 14.854], [4.966, 3.323, 12.37], [1.382, 2.488, 19.075], [6.785, 9.713, 18.945], [3.734, 2.431, 18.949], [2.753, 1.046, 19.614], [8.996, 2.816, 18.996], [0.633, 7.859, 18.022], [5.958, 9.138, 13.846], [6.44, 2.933, 18.774], [0.792, 6.14, 14.803], [6.372, 9.753, 12.234], [3.611, 5.957, 15.151], [3.399, 4.446, 15.795], [4.717, 3.996, 16.777], [5.936, 2.174, 14.959], [7.147, 5.907, 13.986], [2.433, 8.104, 15.085]]}, "run_times": ["melt and quench of 2 cells with the learned potential PET-MAD, 64 runs (170 atoms): 3,049 to 9,246 s each on 4 vCPUs (AMD EPYC).", "r²SCAN relaxation, 128 runs (170 atoms): 120 to 1,245 s each on 16 vCPUs (AMD EPYC, Intel Xeon).", "HSE06 single point, 4 runs (170 atoms): 857 to 1,393 s each on 16 vCPUs (AMD EPYC, Intel Xeon)."]}